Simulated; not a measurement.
{"formula": "FeSc(AsO4)2", "space_group": "I-4m2", "property": "refractive index and optical absorption", "method": {"name": "r²SCAN+U by independent particles, moved to HSE06's gap, without excitons, local fields, phonons or spin–orbit coupling", "program": "dft", "known_error": "We have no test on magnets, and in our tests on 54 other crystals with direct gaps over 1.2 eV, it missed the refractive index measured below the gap by 3% on average."}, "notes": ["In a magnet one shift for all transitions is crude, and those within an ion's own shell, which colour many such crystals, are missing.", "The onsets share the error of HSE06's gap. In our tests on 44 magnetic insulators of 3d metals, HSE06 missed the measured gap, mostly an edge of absorption, by 0.7 eV on average, and was usually too wide.", "The remaining notes are on the crystal's structure and ground state.", "In our tests on oxides, the gap in r²SCAN with a U missed measured ones by 0.5 eV on average, and was about as often too wide as too narrow.", "r²SCAN+U can choose the wrong magnetic order, or give one to a crystal that really has none."], "caution": "Some of these results are doubtful; see the notes after them.", "values": {"refractive_index_at_long_wavelengths": 1.99, "electronic_permittivity": 3.97, "refractive_index_at_589_nm": 2.05, "refractive_index_at_589_nm_by_polarisation": {"across c": 2.0, "along c": 2.14}, "birefringence_at_long_wavelengths": 0.127, "birefringence_at_589_nm": 0.136, "abbe_number": 22, "onset_of_direct_absorption_at_1_per_μm_eV": 4.0, "onset_above_band_gap_eV": 0.14, "onset_of_direct_absorption_at_10_per_μm_eV": 4.13, "direct_absorption_at_589_nm_per_μm": 0, "efficiency_of_an_ideal_solar_cell_0.5_μm_thick_by_direct_absorption_percent": 0.0}, "structure": {"cell": {"a": 6.626, "c": 6.107}, "sites": [["Fe", "2a", 0, 0, 0], ["Sc", "2c", 0, 0.5, 0.25], ["As", "2b", 0, 0, 0.5], ["As", "2d", 0, 0.5, 0.75], ["O", "8i", 0.1871, 0, 0.6855], ["O", "8i", 0.3095, 0, 0.0656]], "relaxed_in": "r²SCAN+U (U = 2.5 eV on Fe)", "starting_structure": "a calculated one from the Alexandria database"}, "ground_state": {"method": "r²SCAN+U", "program": "dft", "energy_above_hull_meV_per_atom": 54, "magnetic_order": "antiferromagnetic"}, "notes_on_the_results": {"notes": ["Every transition is moved up by 1.18 eV, which makes the least direct gap 3.87 eV, as in HSE06. That is also its band gap, to within 0.02 eV.", "The transition across r²SCAN+U's least direct gap is forbidden or nearly so: its Kane energy 2|p|²/m is under 0.01 eV. The first transition at that point whose mean Kane energy is 1 eV or more lies 2.30 eV higher.", "The polarisations' onsets lie close together: their spread, from where one reaches 1 per μm to where all do, is 0.08 eV.", "Up to 11 eV, the mean ε₂, smoothed, has peaks of 3.1 at 4.4 eV and 4.8 at 8.0 eV.", "The order of its spins splits polarisations that the given structure makes alike, so the spread of the onsets is unsure, and the birefringence may owe something to that order."]}, "run_times": {"this_property": ["HSE06 single point with band energies (24 atoms, 32 k-points, bands at 2 k-points, spin-polarised): 88 s on 16 vCPUs (AMD EPYC).", "r²SCAN+U single point with independent-particle optics, 2 runs (24 atoms, 128 k-points, spin-polarised): 60 s (1 k-point for the optics, 56 empty bands) and 22 min (83 empty bands) on 16 vCPUs (AMD EPYC).", "Together these used 6.6 vCPU-hours."]}}